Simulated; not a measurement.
{"formula": "LiCo(CO3)2", "space_group": "R-3", "property": "effective masses", "method": {"name": "r²SCAN+U without spin–orbit coupling or phonons, as the bare bands' conductivity masses, averaged over each edge's carriers at 300 K", "program": "Our DFT code and BoltzTraP2 26.3.1"}, "notes": ["A carrier's mass is the harmonic mean over directions.", "The distance to the next band is the least at one k-point, among the states within 0.1 eV of the edge.", "Coordinates of k are in the reciprocal axes of the conventional cell.", "The remaining notes are on the crystal's structure and ground state.", "In a compound of low-spin Fe, Co or Ni without moments, the gap in r²SCAN+U can be too wide as well as too narrow."], "caution": "Some of these results are doubtful; see the notes after them.", "structure": {"cell": {"a": 4.493, "c": 14.623}, "sites": [["Li", "3a", 0, 0, 0], ["Co", "3b", 0, 0, 0.5], ["C", "6c", 0, 0, 0.2412], ["O", "18f", 0.0184, 0.2942, 0.2429]], "relaxed_in": "r²SCAN+U (U = 2.3 eV on Co)", "starting_structure": "a calculated one from the Materials Project"}, "values": {"electron_mass_mₑ": 7.1, "electron_masses_by_direction_mₑ": {"in the ab plane": 5.6, "along c": 15}, "electron_density_of_states_mass_mₑ": 18, "effective_density_of_conduction_states_at_300_K_per_cm3": 1.9e+21, "conduction_bottom_at": "near k = (0.05, 0.34, 0.5)", "distance_to_the_next_conduction_band_eV": 0.09, "hole_mass_mₑ": 3.1, "hole_masses_by_direction_mₑ": {"in the ab plane": 2.9, "along c": 3.5}, "hole_density_of_states_mass_mₑ": 13, "effective_density_of_valence_states_at_300_K_per_cm3": 1.2e+21, "valence_top_at": "near k = (0.46, −0.18, 0.71)", "distance_to_the_next_valence_band_eV": 0.01}, "ground_state": {"method": "r²SCAN+U", "program": "our DFT code", "energy_above_hull_meV_per_atom": 4, "magnetic_order": "none"}, "repeats": [{"of": "a calculation of effective masses", "report": ["Carrier masses, on the structure that our DFT code relaxed, by BoltzTraP2 on VASP's bands in r²SCAN+U without spin–orbit coupling, whose gap is 2.97 eV. They are averaged over the carriers in all of a band edge's valleys at 300 K, with one relaxation time. Below, k is in the reciprocal axes of the conventional cell.", "Electrons, whose edge lies at a point near k = (0.05, 0.34, 0.5): 5.30 mₑ in the ab plane and 13.9 along c, with a harmonic mean of 6.68. Their band comes within 0.02 eV of that edge at a point near k = (0.06, 0.34, 0.52). Their density-of-states mass, with all bands and valleys, is 17.3 mₑ. At the edge's own wavevector, the next band lies 0.36 eV higher. Among the states within 0.1 eV of the edge, that vertical distance falls to about 0.10 eV.", "Holes, whose edge lies at a point near k = (0.47, −0.18, 0.7): 3.18 mₑ in the ab plane and 3.44 along c, with a harmonic mean of 3.26. Their density-of-states mass, with all bands and valleys, is 12.4 mₑ. At the edge's own wavevector, the next band lies 0.22 eV lower. Among the states within 0.1 eV of the edge, that vertical distance falls to about 0.02 eV.", "Each run chooses its own uniform k-mesh, which here has 648 points, so part of any difference from another run may be the mesh's."], "run_times": {"this_calculation": ["Our DFT code, r²SCAN+U single point (10 atoms, 100 k-points): 9 s on 4 vCPUs (Intel Xeon).", "Our DFT code, r²SCAN+U single point (10 atoms, 567 k-points): 11 s on 16 vCPUs (Intel Xeon).", "BoltzTraP2, band interpolation and Boltzmann transport (10 atoms, 5 bands, 671 irreducible k-points): 26 s on 4 vCPUs (Intel Xeon)."]}}], "notes_on_the_results": {"notes": ["The conduction band comes within 0.02 eV of its bottom at a point near k = (0.07, 0.34, 0.52) too.", "The valence band comes within 0.02 eV of its top at a point near k = (0.47, −0.18, 0.7) too.", "HSE06 puts the valence top near k = (0.6, −0.4, 0.7), so the holes' masses may differ from these.", "The remaining notes are on the crystal's structure and ground state.", "The crystal's relaxation began in space group P-1 with 10 atoms in the primitive cell, and ended within 0.03 Å of the higher symmetry of space group R-3."], "on_the_method": {"known_error": "We have no test on bands as narrow as its electrons' and holes', whose masses depend strongly on the functional and the U, and whose real carriers often hop as small polarons."}}, "run_times": {"this_property": ["Our DFT code, r²SCAN+U single point with band energies, 6 runs (10 atoms, 480 k-points): from 11 s (bands at 2 k-points) to 17 s (bands at 325 k-points) on 16 vCPUs (Intel Xeon), summing to 82 s.", "BoltzTraP2, band interpolation and Boltzmann transport (10 atoms, 5 bands, 672 irreducible k-points): 33 s on 4 vCPUs (AMD EPYC).", "Together these used 24 vCPU-minutes."]}}